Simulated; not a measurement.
{"formula": "Na5LuW4O16", "space_group": "I4_1/a", "property": "relaxed structure and formation energy", "method": {"name": "r²SCAN", "program": "dft", "known_error": "On oxides and halides in our tests, it missed measured formation enthalpies by 0.07 eV per atom and volumes by 1% on average. Its competing phases and elements may have used any of our builds. Put on one zero, their energies agreed within 0.13 meV per atom in nine of ten, but about one magnetic run in fifty ended in another state."}, "notes": ["A learned potential took the relaxation's first steps, and DFT finished it. No distortion of lower symmetry was looked for, except any that an order of spins or orbitals brings, so the crystal may be unstable against one.", "The values with spin–orbit coupling rest on a further run, with no atom moved. All the others leave it out.", "The hull is built from a list of measured and predicted phases of these elements, in the same method. Most of those were relaxed by a learned potential and then loosely by DFT, which in a few left the potential's cell as it was.", "In our tests the cohesive energies of 22 transition metals missed by 0.4 eV per atom on average, and a compound carries its elements' errors in proportion.", "A label such as Na1 counts that element's sites, in the structure's order.", "The formation energy is relative to bcc Na, hcp Lu (ferromagnetic in r²SCAN, unlike the real metal; the moments lower that metal by about 25 meV per Lu atom), bcc W and O₂ molecules.", "Our list of phases has no other structure of this formula, so none was compared.", "In a wide-gap oxide of Ti, V, Nb, Ta, Mo or W, the gap in r²SCAN is typically 0 to 15% below the measured edge of absorption, by our tests."], "structure": {"origin_choice": 2, "cell": {"a": 11.376, "c": 11.202}, "sites": [["Na", "4a", 0, 0.25, 0.125], ["Na", "16f", 0.119, 0.0441, 0.8457], ["Lu", "4b", 0, 0.25, 0.625], ["W", "16f", 0.0915, 0.0665, 0.3665], ["O", "16f", 0.0315, 0.3975, 0.2757], ["O", "16f", 0.0604, 0.3635, 0.786], ["O", "16f", 0.0791, 0.4261, 0.557], ["O", "16f", 0.1837, 0.4644, 0.9785]], "relaxed_in": "r²SCAN", "before_relaxation": {"source": "a calculated one from the Materials Project", "space_group": "I4_1/a", "origin_choice": 2, "cell": {"a": 11.568, "c": 11.389}, "sites": [["Na", "4a", 0, 0.25, 0.125], ["Na", "16f", 0.1187, 0.0438, 0.8456], ["Lu", "4b", 0, 0.25, 0.625], ["W", "16f", 0.0909, 0.0668, 0.3672], ["O", "16f", 0.0314, 0.3968, 0.2745], ["O", "16f", 0.0599, 0.3619, 0.7838], ["O", "16f", 0.0786, 0.4247, 0.5577], ["O", "16f", 0.1813, 0.4654, 0.977]]}}, "values": {"formation_energy_eV_per_atom": -2.516, "energy_above_hull_meV_per_atom": 0, "cohesive_energy_eV_per_atom": 5.86, "band_gap_eV": 4.98, "gap_is_direct": true, "least_direct_gap_eV": 4.98, "density_g_per_cm3": 5.87, "volume_Å3_per_atom": 13.94, "magnetic_order": "none", "formation_energy_with_spin_orbit_eV_per_atom": -2.507, "band_gap_with_spin_orbit_eV": 4.94, "least_direct_gap_with_spin_orbit_eV": 4.94, "dimensions_of_bonding": 3, "is_polar": false, "nearest_neighbours_Å": {"W–O": 1.76, "Na–O": 2.29, "Lu–O": 2.32}, "neighbours": {"Na1": "4 O at 2.41 Å [NaO₄ tetrahedron, angles 91 to 119°]", "Na2": "6 O at 2.29 to 2.47 Å", "Lu": "8 O at 2.32 Å [LuO₈ triangular dodecahedron]", "W": "4 O at 1.76 to 1.82 Å [WO₄ tetrahedron, angles 105 to 114°]", "O1": "1 W at 1.78 Å and 3 Na (1 at 2.37, 1 at 2.41 and 1 at 2.47 Å)", "O2 and O3": "1 W at 1.79 to 1.82 Å, 1 Lu at 2.32 Å and 1 Na at 2.33 to 2.39 Å", "O4": "1 W at 1.76 Å and 2 Na at 2.29 and 2.42 Å"}, "shortest_distances_of_other_pairs_Å": {"Na–W": 3.49, "Na–Na": 3.58, "Na–Lu": 3.66, "Lu–W": 3.72, "W–W": 3.94}, "lowest_mixture_of_other_formulas": [{"formula": "Na2WO4", "space_group": "Fd-3m", "share_of_atoms": 0.538, "formation_energy_eV_per_atom": -2.339, "structure_is_from": "the Materials Project"}, {"formula": "NaLuW2O8", "space_group": "C2/m", "share_of_atoms": 0.462, "formation_energy_eV_per_atom": -2.721, "structure_is_by_analogy": true}], "energy_above_that_mixture_meV_per_atom": 0}, "measured": ["Measured: volume 14.07 Å³/atom (300 K, diffraction).", "Measured: volume 14.07 Å³/atom (diffraction)."], "notes_on_the_results": {"notes": ["Through its 4 O, Na1 shares corners with 8 Na (Na–O–Na 99 to 116°) and 4 W. Through its 6 O, Na2 shares edges with 2 Na and 1 Lu, and corners with 2 Na (Na–O–Na 99 to 116°) and 6 W. Through its 8 O, Lu shares edges with 4 Na, and corners with 8 W. Through its 4 O, W shares corners with 7 Na and 2 Lu.", "The relaxed crystal is itself among the listed phases, one from the Materials Project, and the Materials Project or the COD lists a sample in its space group.", "No moments survive from a start with parallel spins.", "The band gap is direct, at Γ."]}, "run_times": {"relaxation_and_ground_state": ["The learned potential PET-MAD, first guess at the structure, which DFT may not use (52 atoms): 14 s on 4 vCPUs (AMD EPYC).", "r²SCAN single point, 2 runs (52 atoms): 14 s (16 k-points, spin-polarised) and 18 s (4×4×4 k-mesh) on 16 vCPUs (AMD EPYC).", "r²SCAN single point (52 atoms, 2×2×2 k-mesh): 14 s on 4 vCPUs (AMD EPYC).", "r²SCAN relaxation (52 atoms, 16 k-points, 5 steps): 16 s on 16 vCPUs (AMD EPYC).", "r²SCAN single point with band energies, 2 runs (52 atoms, 16 k-points): 12 s (bands at 3 k-points) and 23 s (bands at 33 k-points) on 16 vCPUs (AMD EPYC).", "r²SCAN+SOC single point with band energies (52 atoms, 2×2×2 k-mesh, bands at 9 k-points): 27 s on 16 vCPUs (AMD EPYC).", "Together these used 31 vCPU-minutes."]}}